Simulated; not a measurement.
{"material": "I4₁/amd YSi₂(103) on Pnma GeSe(100)", "family": "metals on semiconductors and insulators", "design": {"substrate": "GeSe", "film": "YSi2", "fit": 1}, "method": "One abrupt interface between two stoichiometric slabs in vacuum, at 0 K, with the film strained to the substrate. Indices are on the axes of each space group's standard setting. Each crystal was relaxed beforehand in r²SCAN+rVV10 in VASP. The learned potential PET-MAD ranked its faces and endings, and with D3 chose the arrangement, and but for magnetic metals and some other magnets set the film's thinning and inner displacements and each slab's far face, which DFT holds as they are. r²SCAN+rVV10 in our DFT code (PAW, 480 eV, dipole correction) relaxed up to 6 Å on each side of the interface, and the same atoms of each slab alone, for up to three pairs of endings. The values are those of the pair with the highest work of separation less the cost of its two cuts, which is the potential's less what the bare slabs gain in DFT. Band edges are those of the unstrained bulk crystals in HSE06, plus any spin–orbit shift from r²SCAN in VASP, lined up by the atoms' potentials in each slab's middle, and followed to the interface along any field there.", "check_against_measurements": {"summary": "The barriers were compared with published measurements on 249 pairs, whatever face was measured and with a pair's two barriers related by its measured gap, and were 0.45 eV off for electrons and 0.53 for holes (root mean square), with the largest misses on wide gaps. Their differences between two substrates under one metal beat predicting none, though for electrons only narrowly without the gaps of over 5 eV, but those between two metals on one substrate didn't: they were 0.44 eV off against 0.38, though 70% of those measured at 0.2 eV or more had the right sign. The works were compared with those of 62 pairs, mostly from liquid drops on ceramics or glass and then raised by 28% (the median by which the solid metals' calculated surface energies exceed their liquids' measured surface tensions), and were 0.76 J/m² too high on average, most of all on nitrides, SiC and diamond, and their differences were worse than predicting none (1.04 against 0.54 J/m²). The dipole is unchecked. Where two metals' barriers were calculated to differ by 0.65 eV or more, the measured difference was typically a third of that, so a ranking of metals is the calculation's, and may not hold in real contacts. The 25 electron barriers that were calculated at 0.6 eV or less, with 1.5 eV or more for holes, were 0.5 eV too low on average. About a fifth of the library was added after this comparison: most of its magnets, ordered alloys and semimetals, every crystal of over 24 atoms, and those with Pr, Nd or a noble gas. Eleven electron barriers with those metals, seven of them Cr's, were then 0.77 eV off, or 0.43 without Cr on BN, which was 2.2 eV too low. Three more were stopped unfinished.", "properties": {"electron barrier": {"bar": "missed, with an error in a change of substrate of 0.63 eV, against a bar of 0.40 and 1.31 for predicting no change", "least_change_taken_as_resolved": "0.65 eV"}, "hole barrier": {"bar": "missed, with an error in a change of substrate of 0.80 eV, against a bar of 0.40 and 1.71 for predicting no change", "least_change_taken_as_resolved": "0.8 eV"}}, "failed": {"a barrier's change between two metals on one substrate": "an error of 0.44 eV, against a bar of 0.40 and 0.38 for predicting no change", "work of separation": "an error in a change of 1.04 J/m², against a bar of 0.45 and 0.54 for predicting no change"}}, "known_limit": "Against measurements of liquid metals on crystals with a gap, this method's works of separation did worse than predicting no change. They are those of ideal, clean faces, and can be many times the measured ones, above all on diamond, SiC and nitrides.", "warnings": ["Nothing tests how far the two crystals would react in time, or whether this interface could be grown. Other faces, endings or oxygen contents can give very different values."], "caution": "Some of these results are doubtful; see the notes after them.", "substrate": {"formula": "GeSe", "space_group": "Pnma", "lattice_lengths_A": [10.904, 3.785, 4.571], "face": "(100)", "cells_in_the_ending": 1, "outer_planes_before_relaxing": "GeSe, GeSe at 2.6 Å", "on_the_relaxed_bare_face": "each element's outermost atom lies at a depth of 0.0 Å for Ge and 0.2 Å for Se", "hse06_gap_eV": 1.33, "r2scan_rvv10_gap_without_spin_orbit_coupling_eV": 1.04, "spin_orbit_coupling_included": true, "bare_ionisation_energy_eV": 4.96, "bare_electron_affinity_eV": 3.63}, "film": {"formula": "YSi2", "space_group": "I4_1/amd", "lattice_lengths_A": [3.953, 3.953, 14.593], "face": "(103)", "cells_in_the_ending": 1, "outer_planes_before_relaxing": "Si, YSi at 0.8 Å, YSi at 1.6 Å, Si at 2.3 Å", "on_the_relaxed_bare_face": "each element's outermost atom lies at a depth of 0.0 Å for Si and 0.8 Å for Y", "note": "The lattice lengths are the unstrained crystal's, and the bare levels the strained film's.", "bare_work_function_eV": 4.31}, "fit": "2 cells of YSi₂(103) on 4 of GeSe(100), with [010] along [010], in 69.2 Å² and 128 atoms; the film is strained by −2.8% and −4.2% in the plane and +4.5% along its normal", "values": {"electron_barrier_eV": 0.66, "hole_barrier_eV": 0.67, "work_of_separation_J_per_m2": 0.67, "shortest_distance_across_A": 2.57, "interface_dipole_eV": 0.01}, "standard_errors": {}, "definitions": {"electron_barrier_eV": "The substrate's conduction edge less the Fermi level.", "hole_barrier_eV": "The Fermi level less the substrate's valence edge.", "work_of_separation_J_per_m2": "The energy to part the interface into two relaxed slabs, with the film still strained.", "shortest_distance_across_A": "The shortest distance between an atom of the substrate and one of the film.", "interface_dipole_eV": "How far joining raises the film's levels against the substrate's, from where a common vacuum level puts them."}, "search": ["the learned potential PET-MAD, with D3's dispersion, relaxed 32 placings, and has a work of separation of 0.71 J/m² for this one", "GeSe ends, before relaxing and in one cell of its face, in GeSe, GeSe at 2.6 Å", "YSi₂ ends, before relaxing and in one cell of its face, in Si, YSi at 0.8 Å, YSi at 1.6 Å, Si at 2.3 Å"], "other_endings": [], "bonding": "shortest distance across 2.57 Å (Si–Ge, the film's atom first); contacts within 1.17 times their covalent radii and 0.7 Å of both atoms' shortest: Si–Ge 2.9 per nm² at 2.57–2.64 Å, Y–Ge 1.4 per nm² at 3.09 Å, Y–Se 4.3 per nm² at 3.10–3.21 Å", "structure": {"cell_A": [[3.785, 0.0, 0.0], [0.0, 18.284, 0.0], [0.0, 0.0, 51.84]], "symbols": "Ge Se Se Ge Ge Se Se Ge Ge Se Se Ge Ge Se Se Ge Ge Se Se Ge Ge Se Se Ge Ge Se Se Ge Ge Se Se Ge Ge Se Se Ge Ge Se Se Ge Ge Se Se Ge Ge Se Se Ge Ge Se Se Ge Ge Se Se Ge Ge Se Se Ge Ge Se Se Ge Ge Se Se Ge Ge Se Se Ge Ge Se Se Ge Ge Se Se Ge Si Si Y Y Si Si Si Si Y Y Si Si Si Si Y Y Si Si Si Si Y Y Si Si Si Si Y Y Si Si Si Si Y Y Si Si Si Si Y Y Si Si Si Si Y Y Si Si", "substrate_atoms": 80, "positions_from_the_learned_potential_A": [[2.83, 2.82, 6.57], [0.94, 4.54, 6.78], [2.84, 2.26, 9.04], [0.94, 0.55, 9.26], [2.84, 4.04, 12.09], [0.95, 2.34, 12.36], [2.84, 0.05, 14.58], [0.95, 1.75, 14.85], [2.84, 2.82, 17.54], [0.95, 4.52, 17.81], [2.84, 2.23, 20.04], [0.95, 0.53, 20.3], [2.84, 4.04, 22.99], [0.95, 2.34, 23.26], [2.84, 0.05, 25.49], [0.95, 1.75, 25.76], [2.83, 2.75, 28.73], [0.93, 4.46, 28.83], [2.83, 2.14, 31.46], [0.94, 0.25, 31.52], [2.83, 7.39, 6.57], [0.94, 9.11, 6.78], [2.84, 6.83, 9.04], [0.94, 5.12, 9.26], [2.84, 8.61, 12.09], [0.95, 6.91, 12.36], [2.84, 4.62, 14.58], [0.95, 6.33, 14.85], [2.84, 7.39, 17.54], [0.95, 9.09, 17.81], [2.84, 6.81, 20.04], [0.95, 5.1, 20.3], [2.84, 8.61, 22.99], [0.95, 6.91, 23.26], [2.84, 4.62, 25.49], [0.95, 6.33, 25.76], [2.83, 7.51, 28.5], [0.94, 9.19, 28.9], [2.83, 6.81, 31.01], [0.93, 5.12, 31.29], [2.83, 11.96, 6.57], [0.94, 13.68, 6.78], [2.84, 11.4, 9.04], [0.94, 9.69, 9.26], [2.84, 13.18, 12.09], [0.95, 11.48, 12.36], [2.84, 9.19, 14.58], [0.95, 10.9, 14.85], [2.84, 11.96, 17.54], [0.95, 13.66, 17.81], [2.84, 11.38, 20.04], [0.95, 9.67, 20.3], [2.84, 13.18, 22.99], [0.95, 11.48, 23.26], [2.84, 9.19, 25.49], [0.95, 10.9, 25.76], [2.83, 12.03, 28.7], [0.94, 13.74, 28.72], [2.83, 11.45, 31.35], [0.94, 9.66, 31.5], [2.83, 16.53, 6.57], [0.94, 18.25, 6.78], [2.84, 15.98, 9.04], [0.94, 14.27, 9.26], [2.84, 17.75, 12.09], [0.95, 16.05, 12.36], [2.84, 13.76, 14.58], [0.95, 15.47, 14.85], [2.84, 16.53, 17.54], [0.95, 18.23, 17.81], [2.84, 15.95, 20.04], [0.95, 14.24, 20.3], [2.84, 17.75, 22.99], [0.95, 16.05, 23.26], [2.84, 13.76, 25.49], [0.95, 15.47, 25.76], [2.83, 16.85, 28.31], [0.93, 0.2, 28.64], [2.83, 16.31, 30.98], [0.94, 14.61, 31.15], [2.82, 15.25, 45.27], [2.82, 11.28, 44.77], [0.92, 17.34, 44.43], [0.92, 13.45, 43.75], [0.93, 10.4, 43.76], [2.82, 15.63, 43.0], [2.82, 17.83, 42.15], [2.82, 13.92, 41.45], [2.82, 10.87, 41.39], [0.93, 16.04, 40.58], [0.93, 12.99, 40.54], [2.82, 18.21, 39.87], [0.93, 11.22, 39.02], [2.82, 16.5, 38.31], [2.82, 13.41, 38.28], [0.93, 0.35, 37.46], [0.93, 15.56, 37.42], [0.92, 11.63, 36.72], [0.93, 13.81, 35.91], [2.82, 0.97, 34.99], [2.82, 16.02, 35.1], [2.82, 12.11, 34.32], [0.93, 18.17, 34.15], [0.93, 14.22, 33.64], [0.92, 6.1, 45.27], [0.93, 2.14, 44.77], [2.82, 8.2, 44.43], [2.82, 4.3, 43.75], [2.82, 1.26, 43.76], [0.92, 6.49, 43.0], [0.92, 8.69, 42.15], [0.93, 4.77, 41.45], [0.93, 1.72, 41.39], [2.82, 6.9, 40.58], [2.82, 3.84, 40.54], [0.93, 9.07, 39.87], [2.82, 2.08, 39.02], [0.93, 7.32, 38.33], [0.92, 4.23, 38.29], [2.82, 9.44, 37.48], [2.82, 6.33, 37.47], [2.81, 2.5, 36.72], [2.82, 4.64, 35.84], [0.93, 9.94, 35.08], [0.93, 6.9, 35.26], [0.93, 3.12, 33.67], [2.82, 8.95, 34.14], [2.82, 5.33, 33.67]], "relaxed_positions_A": [[2.83, 2.82, 6.57], [0.94, 4.54, 6.78], [2.84, 2.26, 9.04], [0.94, 0.55, 9.26], [2.84, 4.04, 12.09], [0.95, 2.34, 12.36], [2.84, 0.05, 14.58], [0.95, 1.75, 14.85], [2.84, 2.82, 17.54], [0.95, 4.52, 17.81], [2.84, 2.23, 20.04], [0.95, 0.53, 20.3], [2.84, 4.04, 22.99], [0.95, 2.34, 23.26], [2.84, 0.05, 25.49], [0.95, 1.75, 25.76], [2.83, 2.72, 28.79], [0.94, 4.43, 28.87], [2.83, 2.15, 31.43], [0.93, 0.28, 31.47], [2.83, 7.39, 6.57], [0.94, 9.11, 6.78], [2.84, 6.83, 9.04], [0.94, 5.12, 9.26], [2.84, 8.61, 12.09], [0.95, 6.91, 12.36], [2.84, 4.62, 14.58], [0.95, 6.33, 14.85], [2.84, 7.39, 17.54], [0.95, 9.09, 17.81], [2.84, 6.81, 20.04], [0.95, 5.1, 20.3], [2.84, 8.61, 22.99], [0.95, 6.91, 23.26], [2.84, 4.62, 25.49], [0.95, 6.33, 25.76], [2.83, 7.52, 28.53], [0.94, 9.2, 28.92], [2.83, 6.84, 31.03], [0.93, 5.13, 31.33], [2.83, 11.96, 6.57], [0.94, 13.68, 6.78], [2.84, 11.4, 9.04], [0.94, 9.69, 9.26], [2.84, 13.18, 12.09], [0.95, 11.48, 12.36], [2.84, 9.19, 14.58], [0.95, 10.9, 14.85], [2.84, 11.96, 17.54], [0.95, 13.66, 17.81], [2.84, 11.38, 20.04], [0.95, 9.67, 20.3], [2.84, 13.18, 22.99], [0.95, 11.48, 23.26], [2.84, 9.19, 25.49], [0.95, 10.9, 25.76], [2.83, 12.06, 28.63], [0.94, 13.76, 28.63], [2.83, 11.56, 31.26], [0.94, 9.78, 31.5], [2.83, 16.53, 6.57], [0.94, 18.25, 6.78], [2.84, 15.98, 9.04], [0.94, 14.27, 9.26], [2.84, 17.75, 12.09], [0.95, 16.05, 12.36], [2.84, 13.76, 14.58], [0.95, 15.47, 14.85], [2.84, 16.53, 17.54], [0.95, 18.23, 17.81], [2.84, 15.95, 20.04], [0.95, 14.24, 20.3], [2.84, 17.75, 22.99], [0.95, 16.05, 23.26], [2.84, 13.76, 25.49], [0.95, 15.47, 25.76], [2.83, 16.77, 28.37], [0.94, 0.14, 28.61], [2.83, 16.25, 30.99], [0.94, 14.51, 31.12], [2.82, 15.26, 45.26], [2.82, 11.3, 44.77], [0.93, 17.36, 44.42], [0.93, 13.46, 43.75], [0.93, 10.42, 43.75], [2.82, 15.65, 42.99], [2.82, 17.84, 42.15], [2.82, 13.93, 41.44], [2.82, 10.88, 41.39], [0.93, 16.06, 40.58], [0.93, 13.0, 40.53], [2.82, 18.23, 39.86], [0.93, 11.24, 39.01], [2.82, 16.52, 38.3], [2.82, 13.43, 38.3], [0.93, 0.34, 37.46], [0.93, 15.57, 37.4], [0.93, 11.59, 36.69], [0.93, 13.8, 35.92], [2.82, 0.96, 34.93], [2.82, 16.03, 35.1], [2.82, 12.12, 34.42], [0.93, 18.18, 34.08], [0.93, 14.21, 33.67], [0.93, 6.12, 45.26], [0.93, 2.16, 44.77], [2.82, 8.22, 44.42], [2.82, 4.32, 43.75], [2.82, 1.27, 43.75], [0.92, 6.51, 42.99], [0.93, 8.7, 42.15], [0.93, 4.79, 41.44], [0.93, 1.74, 41.39], [2.82, 6.92, 40.58], [2.82, 3.86, 40.53], [0.93, 9.09, 39.86], [2.82, 2.1, 39.01], [0.93, 7.33, 38.32], [0.93, 4.23, 38.28], [2.82, 9.43, 37.48], [2.82, 6.34, 37.43], [2.82, 2.48, 36.69], [2.82, 4.61, 35.83], [0.93, 9.9, 35.06], [0.93, 6.9, 35.24], [0.93, 3.13, 33.69], [2.82, 8.96, 34.06], [2.82, 5.31, 33.66]], "largest_force_eV_per_A": 0.027}, "notes_on_the_results": {"warnings": ["The calculated cell of GeSe differs in shape from its measured one by over 5%, so the fit and the strains may not be the real crystal's."]}, "run_times": ["structure search with the learned potential PET-MAD and D3 (128 atoms): 167 s on 16 vCPUs (Intel Xeon).", "r²SCAN+rVV10 potentials and edges of a bulk crystal in our DFT code (8 atoms): 7 s on 16 vCPUs (AMD EPYC).", "HSE06 band edges of a bulk crystal in our DFT code (8 atoms): 10 s on 16 vCPUs (AMD EPYC).", "r²SCAN+rVV10 relaxation of a slab in our DFT code, 3 runs (48 to 128 atoms): 53 to 568 s each on 16 vCPUs (AMD EPYC, Intel Xeon).", "r²SCAN+rVV10 single point of a slab in our DFT code, 3 runs (48 to 128 atoms): 19 to 486 s each on 16 vCPUs (AMD EPYC)."]}